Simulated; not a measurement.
{"formula": "Sr2Mn(CO3)F5", "space_group": "P2_1/c", "property": "effective masses", "method": {"name": "r²SCAN+U without spin–orbit coupling or phonons, as the bare bands' conductivity masses, averaged over each edge's carriers at 300 K", "program": "The DFT code and BoltzTraP2 26.3.1"}, "notes": ["A carrier's mass is the harmonic mean over directions.", "The distance to the next band is the least at one k-point, among the states within 0.1 eV of the edge.", "A density-of-states mass is that of one band with both spins which would hold as many carriers.", "The moments are held in their order, which a real crystal may have lost at 300 K. Another order, even of nearly the same energy, can halve or double a heavy mass.", "These masses can depend strongly on the U, and with the same U two codes differed by a quarter in one of our tests. Real carriers in such a crystal may hop as small polarons, which are left out.", "Coordinates of k are in the reciprocal axes of the conventional cell.", "The remaining notes are on the crystal's structure and ground state.", "In our tests on five chlorides and bromides, the gap in r²SCAN with a U was up to 1.5 eV too narrow. We have tested no fluoride, whose gap may be several eV too narrow.", "r²SCAN+U can choose the wrong magnetic order, or give one to a crystal that really has none."], "caution": "Some of these results are doubtful; see the notes after them.", "values": {"electron_mass_mₑ": 20, "electron_masses_by_direction_mₑ": {"at 16° from the normal to the bc plane": 16, "at 16° from c": 18, "along b": 30}, "electron_density_of_states_mass_mₑ": 7.0, "effective_density_of_conduction_states_at_300_K_per_cm3": 4.7e+20, "conduction_bottom_at": "zone-boundary point k = (0.5, 0, 0)", "distance_to_the_next_conduction_band_of_its_spin_eV": 0.0, "distance_to_the_conduction_bottom_of_the_other_spin_eV": 2.13, "hole_mass_mₑ": 6.4, "hole_masses_by_direction_mₑ": {"at 17° from c": 4.7, "along b": 5.0, "at 17° from the normal to the bc plane": 18}, "hole_density_of_states_mass_mₑ": 3.6, "effective_density_of_valence_states_at_300_K_per_cm3": 1.7e+20, "valence_top_at": "Γ", "distance_to_the_next_valence_band_of_its_spin_eV": 0.0, "distance_to_the_valence_top_of_the_other_spin_eV": 0.83}, "structure": {"cell": {"a": 5.539, "b": 8.881, "c": 13.715, "beta": 106.89}, "sites": [["Sr", "4e", 0.1965, 0.1441, 0.4118], ["Sr", "4e", 0.1929, 0.6097, 0.4031], ["Mn", "4e", 0.3094, 0.1249, 0.6705], ["C", "4e", 0.3184, 0.621, 0.64], ["O", "4e", 0.0862, 0.62, 0.5864], ["O", "4e", 0.3631, 0.6233, 0.7387], ["O", "4e", 0.495, 0.6197, 0.598], ["F", "4e", 0.0156, 0.6276, 0.9296], ["F", "4e", 0.1653, 0.5537, 0.2281], ["F", "4e", 0.1902, 0.2171, 0.2348], ["F", "4e", 0.3921, 0.2136, 0.0732], ["F", "4e", 0.4128, 0.5133, 0.084]], "relaxed_in": "r²SCAN+U (U = 1.7 eV on Mn)", "starting_structure": "a calculated one from the Materials Project"}, "ground_state": {"method": "r²SCAN+U", "program": "dft", "energy_above_hull_meV_per_atom": 10, "magnetic_order": "ferromagnetic", "kind_of_order_is_decided_in_this_method": false}, "notes_on_the_results": {"notes": ["The gap of these bands, 1.61 eV, is well under HSE06's, 3.36, but HSE06 can overstate the gaps of such compounds, so either may be the nearer.", "The remaining notes are on the crystal's structure and ground state.", "The magnetic order is undecided, since the lowest states are too close to rank with confidence.", "The gap depends on the order: in r²SCAN+U and on the same k-points, another state, with opposed spins and no net moment, has a gap that is 0.11 eV wider."], "on_the_method": {"known_error": "We have no test on magnets or on bands as narrow as its electrons' and holes', whose masses depend strongly on the functional and the U, and whose real carriers often hop as small polarons."}}, "run_times": {"this_property": ["r²SCAN+U single point with band energies, 7 runs (48 atoms, 72 k-points, spin-polarised): from 75 s (bands at 30 k-points) to 3.8 min (bands at 204 k-points) on 16 vCPUs (AMD EPYC), summing to 22 min.", "BoltzTraP2, band interpolation and Boltzmann transport (48 atoms, 8 bands, 302 irreducible k-points): 5 s on 4 vCPUs (AMD EPYC).", "Together these used 5.9 vCPU-hours."]}}